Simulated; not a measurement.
{"formula": "LaRhGeF", "space_group": "P4/nmm", "property": "Bader charges", "method": {"name": "r²SCAN, with Bader's analysis of the density", "program": "our DFT code", "known_error": "In our tests on over 100 crystals, our DFT code's and VASP's mean charges of an element differed by 0.01 e in the median, and by about 0.3 e at most, in perchlorates, where our DFT code's match a calculation with all the electrons."}, "notes": ["A Bader charge is not an oxidation state: in a salt it's usually smaller, and in an alloy it also counts how the atoms share the space.", "Our own script averages the atoms' charges, and gives any maximum of the density on a bond between two like atoms of a non-metal or metalloid to those atoms.", "Electrons between the atoms, as in an electride, count as an atom's unless the density has a maximum there."], "structure": {"origin_choice": 2, "cell": {"a": 4.126, "c": 8.499}, "sites": [["La", "2c", 0.25, 0.25, 0.3165], ["Rh", "2a", 0.75, 0.25, 0], ["Ge", "2c", 0.25, 0.25, 0.8433], ["F", "2b", 0.75, 0.25, 0.5]], "relaxed_in": "r²SCAN", "starting_structure": "a calculated one from the Alexandria database"}, "values": {"mean_charges_e": {"La": 1.87, "Rh": -0.67, "Ge": -0.35, "F": -0.86}, "mean_basin_volumes_Å3": {"La": 20.3, "Rh": 18.6, "Ge": 20.4, "F": 13.1}}, "ground_state": {"method": "r²SCAN", "program": "our DFT code", "energy_above_hull_meV_per_atom": 29, "magnetic_order": "none"}, "run_times": {"this_property": ["Our DFT code, r²SCAN single point with Bader charges (8 atoms, 576 k-points): 20 s on 4 vCPUs (AMD EPYC)."]}}